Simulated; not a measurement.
{"formula": "Y2Mo4Cu3C3", "space_group": "C2/c", "property": "orbital make-up of the electronic states", "method": {"name": "r²SCAN, with Löwdin's projections of the states", "program": "our DFT code", "known_error": "In our tests on 61 crystals, our DFT code and VASP agreed within 0.05 eV on a centre and 1 point on a share nine times in ten, but another choice of orbitals often changes a share by 10 to 60% of itself, and typically moves a centre by 0.1 eV, or by 0.3 for an early metal's d and 0.7 for a metal's p."}, "notes": ["Our DFT code projects the states on free atoms' orbitals, made orthogonal by Löwdin's method, and our own script averages over energy, so counts and shares are approximate.", "A shell's centre is the mean energy of the middle 80% of its filled states, over all its element's atoms, and its marks are the means around their 10% and 90% points. Its count includes its share of the bonds, so a formally empty shell has one too.", "Energies are from the Fermi level, and states are counted down to −12 eV, or −17 for Y 4d, Mo 4d and C 2p. A shell may have gaps between its marks, so its centre is a mean and needn't be a level. Weight in a distant band can pull a mark far out, and the centre too.", "Densities of states are of both spins, and are converged to about 5%, except beside narrow peaks and in dips. Those at the Fermi level are averaged over about 0.1 eV, so beside a steep edge they take in its tail.", "The rest of the states lies in shells that aren't named, such as most elements' outer s, or in no orbital, as between the atoms. Most metals' empty p shells aren't projected on, so their neighbours' counts and shares take in part of that weight.", "The d shell of Y is wide enough to take in part of the neighbours' states, so its weight in the filled states and at the Fermi level can be too high."], "structure": {"cell": {"a": 9.399, "b": 5.435, "c": 13.703, "beta": 104.09}, "sites": [["Y", "8f", 0.0368, 0.0816, 0.876], ["Mo", "8f", 0.1114, 0.4023, 0.0801], ["Mo", "8f", 0.2291, 0.4225, 0.4198], ["Cu", "4e", 0, 0.4168, 0.25], ["Cu", "8f", 0.2484, 0.1602, 0.2529], ["C", "4c", 0.25, 0.25, 0], ["C", "8f", 0.087, 0.2615, 0.4996]], "relaxed_in": "r²SCAN", "starting_structure": "a calculated one from the Open Quantum Materials Database"}, "values": {"filled_shells": {"Y 4d": {"electrons_per_atom": 2.2, "centre_eV": -2.78, "lower_mark_eV": null, "upper_mark_eV": -0.4}, "Mo 4d": {"electrons_per_atom": 5.1, "centre_eV": -3.12, "lower_mark_eV": -7.1, "upper_mark_eV": -0.5}, "Cu 3d": {"electrons_per_atom": 9.7, "centre_eV": -2.95, "lower_mark_eV": -3.7, "upper_mark_eV": -1.9}, "C 2p": {"electrons_per_atom": 3.1, "centre_eV": -4.63, "lower_mark_eV": -6.0, "upper_mark_eV": -2.5}}, "states_at_the_fermi_level_per_eV_per_atom": 0.5, "mean_states_per_eV_per_atom_in_ranges_from_the_fermi_level": {"−1.5 to 0 eV": 0.62, "−0.3 to 0 eV": 0.59, "0 to 0.3 eV": 0.5, "0 to 1.5 eV": 0.56}, "shares_at_the_fermi_level_percent": {"Mo 4d": 56, "Y 4d": 16, "Cu 3d": 7, "C 2p": 6, "the rest": 15}, "states_at_the_fermi_level_per_eV_per_atom_of_its_element": {"Y 4d": 0.48, "Mo 4d": 0.83, "Cu 3d": 0.14, "C 2p": 0.11}}, "ground_state": {"method": "r²SCAN", "program": "our DFT code", "energy_above_hull_meV_per_atom": 72, "magnetic_order": "none"}, "notes_on_the_results": {"notes": ["Part of Y 4d lies far down, among the s bands, which pull its lower mark down to −7.6 eV, so that isn't given as a value.", "Within 1.5 eV of the Fermi level the density of states, per eV and atom and averaged over about 0.1 eV, is highest (0.74) at −1.00 eV. Within 1.5 eV of the Fermi level it is lowest (0.46) at +0.10 eV."]}, "run_times": {"this_property": ["Our DFT code, r²SCAN single point with density of states (24 atoms, 8×8×8 k-mesh, 14×14×14 k-mesh for the density of states): 10 min on 16 vCPUs (Intel Xeon)."]}}